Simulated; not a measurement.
{"step": "CHC(O)O* → CO2* + CH*", "face": "Pt(111)", "about": "Part of a network of reactions for the thermal atomic layer deposition of Pt on itself. The slab was cut from the crystal at rev-vdW-DF2's lattice (a = 3.954 Å), and is 6.8 Å thick, with its lowest 50% of atoms held. In rev-vdW-DF2's tests of this slab with Cl, CO and an adatom, a finer k-mesh than the energies' moved an energy of adsorption by up to 0.02 eV (1.5%), a wider cell (where the site was the same) by 0.03 eV (1.7%), and more held layers by 0.04 eV (2.7%), where the percentages are of those energies' mean size.", "method": "Plane-wave PAW DFT in our DFT code. rev-vdW-DF2 made the structures and vibrations, from starts that learned potentials proposed, and r²SCAN+rVV10, optB88-vdW and RPBE are single points on those structures. optB88-vdW is close kin to rev-vdW-DF2, so their agreement shows little, and RPBE has no dispersion, so it binds large fragments too weakly. A star marks what is adsorbed. Each fragment is alone in its cell on a clean face, where a film that grows is crowded and rough. Energies are electronic, with no zero-point energy unless they say so. The slab is Pt76, with its lowest 38 atoms held, in a cell of 1.29 nm² by 22.5 Å, with a dipole correction. Its k-mesh is 2×2 shifted for structures and 3×3 shifted for energies, which are extrapolated from a Gaussian smearing of 0.2 eV. Each energy had a search for lower electronic states. rev-vdW-DF2's also tested for a magnet, and the other methods have spin only where it found one. Wavenumbers are with the slab held still, so by the reduced mass the stretch of a bond to one of its atoms is too low, by up to about half where that atom is much the lighter. Reactants and products are each at their lowest found, and apart, from runs that aren't among those timed here. Atoms count as bonded within 1.22 times the sum of their covalent radii plus 0.1 Å, and hollows of different stacking aren't told apart.", "search": "The learned potential PET-MAD began 18 scans and 40 guesses with the bonds half made, and refined the lowest, which it also tried at 24 other places. Another learned potential climbed from 32 copies of the lowest tops. DFT tried 4 of the lowest paths, and a lower one may exist. Moves between sites and conformers are taken to be faster than the step. One calculator jumped between all these structures, which is the likely cause of any warning on its trajectory's energy.", "known_errors": ["Against 15 barriers of small molecules on Ru, Rh, Ir and NiAl, derived from measurements (three are those of functionals that match molecular beams, one of them RPBE), the mean absolute error was 0.41 eV (46% of the mean size) in rev-vdW-DF2, 0.50 (55%) in r²SCAN+rVV10, 0.35 (39%) in optB88-vdW and 0.16 (18%) in RPBE. On average rev-vdW-DF2 put the 7 from the gas 0.56 eV (77%) too low, the 5 splittings on the surface 0.29 eV (31%) too low and the 3 recombinations 0.28 eV (22%) too high. In rev-vdW-DF2, 29 differences between them of over 0.2 eV (0.87 on average) were 58% off, and 86% had the right sign. So rev-vdW-DF2 missed our pass mark (0.2 eV and 25%, with differences under 50% off and 85% right in sign). RPBE met it. Trends between faces are barely tested. No measured case had a halogen, a precursor or a large ligand, or was on Mo or a silicide.", "A random 162 steps were searched again on PET-MAD alone, about three times as hard and from another seed. In rev-vdW-DF2 its top was over 0.1 eV lower (about 14% of a typical barrier) in 24, and that much higher in 11. Only 10 of the lower ones were converged saddles that lead to the products, and those were at most 0.5 eV lower.", "As a test of the program alone, VASP made r²SCAN+rVV10 single points on the same structures for 1099 steps of smaller fragments without spin. Its barriers differed from our DFT code's by a mean 0.004 eV (0.6% of their mean size), and by at most 0.03."], "outcome": "The top is a saddle that was converged on DFT's forces, with a negative curvature along its mode. DFT relaxations from its two sides gave the structures before and after it. Those could stop at 0.05 eV/Å, so either may be a shelf and no true minimum.", "top_above_the_reactants_eV": {"rev-vdW-DF2": 0.7, "r²SCAN+rVV10": 0.71, "optB88-vdW": 0.73, "RPBE": 0.73, "range": "0.03 eV, 4% of their mean size (0.03 eV without RPBE)"}, "reaction_energy_eV": {"rev-vdW-DF2": -1.06, "r²SCAN+rVV10": -1.09, "optB88-vdW": -1.09, "RPBE": -1.43, "range": "0.37 eV, 32% of their mean size (0.03 eV without RPBE)", "signs": "agree"}, "rates": {"about": "By transition-state theory, at kT/h over the highest in free energy of the top and the two sides, with no tunnelling, diffusion or count of equivalent paths. Where two fragments meet, a constant is per site, and is to be multiplied by both coverages. The adsorbate's atoms vibrate harmonically on a rigid slab, with imaginary modes and those under 50 cm⁻¹ raised to that, which understates the entropy of what is loosely bound.", "°C": [200, 300, 400], "forward": {"rev-vdW-DF2_zero_point_change_to_the_top_eV": -0.09, "rev-vdW-DF2_prefactor_over_the_top_at_300_°C_per_s": "2.8e+13", "log10_rate_constant_per_s": {"rev-vdW-DF2": [6.9, 8.1, 9.0], "r²SCAN+rVV10": [6.8, 8.0, 8.9], "optB88-vdW": [6.5, 7.8, 8.7], "RPBE": [6.6, 7.9, 8.8], "range": [0.4, 0.3, 0.3], "range_without_RPBE": [0.4, 0.3, 0.3]}}, "backward": {"rev-vdW-DF2_zero_point_change_to_the_top_eV": -0.05, "rev-vdW-DF2_prefactor_over_the_top_at_300_°C_per_s": "1.3e+11", "log10_rate_constant_per_s": {"rev-vdW-DF2": [-7.2, -4.0, -1.8], "r²SCAN+rVV10": [-7.5, -4.3, -2.0], "optB88-vdW": [-7.9, -4.6, -2.2], "RPBE": [-11.4, -7.5, -4.7], "range": [4.2, 3.5, 2.9], "range_without_RPBE": [0.7, 0.6, 0.4]}}}, "in_rev-vdW-DF2": {"apart": {"CHC(O)O*": "C to 2 Pt; O to 1 Pt", "CH*": "C to 3 Pt", "CO2*": "no bond to the slab"}, "along_the_path": {"before": {"eV_against_the_top_on_the_structures_mesh": -0.68, "parting_C1–C3_Å": 1.51, "bonded": "C to 2 Pt; O to 1 Pt"}, "top": {"eV_against_the_top_on_the_structures_mesh": 0.0, "parting_C1–C3_Å": 1.95, "bonded": "C to 3 Pt; O to 1 Pt"}, "after": {"eV_against_the_top_on_the_structures_mesh": -1.76, "parting_C1–C3_Å": 4.74, "bonded": "C to 3 Pt"}}, "at_the_top": {"bonds_to_the_slab_Å": {"C1–Pt(s)": [2.0, 2.01, 2.32], "O4–Pt(s)": [2.14]}, "own_bonds_Å": {"C1–H2": 1.11, "C3–O4": 1.25, "C3–O5": 1.19}, "bader_charge_e": -0.46, "bader_charges_e": {"C1": -0.32, "H2": 0.12, "C3": 1.84, "O4": -1.04, "O5": -1.05}, "work_function_eV": {"clean": 5.95, "with_it": 6.16}, "d_band_centre_of_the_bonded_atoms_when_clean_eV": -2.18, "largest_move_of_a_slab_atom_Å": 0.12, "wavenumbers_cm-1": "582i 21 110 135 211 290 452 528 557 628 781 872 1131 1858 2867", "structure_Å": "C1 0.00 0.00 1.34; H2 -0.44 0.66 2.11; C3 0.68 -1.30 2.62; O4 1.50 -2.11 2.14; O5 0.20 -1.04 3.68; Pt(s) -0.87 -1.31 0.09; Pt(s) -1.16 1.54 0.04; Pt(s) 1.49 0.44 0.08; Pt(s) 1.77 -2.40 0.03"}}, "run_times": ["a search for a fragment's poses with the learned potential PET-MAD (81 atoms): 712 s on 16 vCPUs (Intel Xeon).", "a search for a step's saddles with the learned potential PET-MAD (81 atoms): 1,201 s on 16 vCPUs (AMD EPYC).", "rev-vdW-DF2 search for a saddle and its ends in our DFT code, with the learned potential PET-MAD choosing the steps, 2 runs (81 atoms): 900 to 1,404 s each on 16 vCPUs (Intel Xeon).", "rev-vdW-DF2 relaxation of a slab in our DFT code (76 atoms): 85 s on 16 vCPUs (Intel Xeon).", "rev-vdW-DF2 single point on a slab in our DFT code, with a search for lower electronic states, 3 runs (76 to 81 atoms): 46 to 1,449 s each on 16 vCPUs (AMD EPYC, Intel Xeon).", "r²SCAN+rVV10 single point on a slab in our DFT code, with a search for lower electronic states, 2 runs (76 to 81 atoms): 208 to 289 s each on 16 vCPUs (AMD EPYC).", "optB88-vdW single point on a slab in our DFT code, with a search for lower electronic states, 2 runs (76 to 81 atoms): 71 to 135 s each on 16 vCPUs (AMD EPYC, Intel Xeon).", "RPBE single point on a slab in our DFT code, with a search for lower electronic states, 2 runs (76 to 81 atoms): 78 to 103 s each on 16 vCPUs (AMD EPYC, Intel Xeon).", "searches for saddles and their ends with a learned potential, and not DFT (81 atoms): 19 s on one shared H100.", "rev-vdW-DF2 force constants of an adsorbate by finite differences in our DFT code (81 atoms): 640 s on 16 vCPUs (AMD EPYC)."]}